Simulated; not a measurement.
{"formula": "Rb3Na2RhF9", "space_group": "P-3m1", "property": "orbital make-up of the electronic states", "method": {"name": "r²SCAN, with Löwdin's projections of the states", "program": "our DFT code", "known_error": "In our tests on 61 crystals, our DFT code and VASP agreed within 0.05 eV on a centre and 1 point on a share nine times in ten, but another choice of orbitals often changes a share by 10 to 60% of itself, and typically moves a centre by 0.1 eV, or by 0.3 for an early metal's d and 0.7 for a metal's p."}, "notes": ["Our DFT code projects the states on free atoms' orbitals, made orthogonal by Löwdin's method, and our own script averages over energy, so counts and shares are approximate.", "A shell's centre is the mean energy of the middle 80% of its filled states, over all its element's atoms, and its marks are the means around their 10% and 90% points. Its count includes its share of the bonds, so a formally empty shell has one too.", "What a shell has below the lowest energy that is counted, as in the 2s bands of N, O and F, is left out, so its count can be short.", "Energies are from the valence-band top, and states are counted down to −12 eV, or −17 for Rb 4p. A shell may have gaps between its marks, so its centre is a mean and needn't be a level. Weight in a distant band can pull a mark far out, and the centre too.", "The shares of the highest filled and the lowest empty state are means over any states that are degenerate with them. Those within 0.3 eV can differ, since a flatter band nearby can outweigh that state.", "The rest of the states lies in shells that aren't named, such as most elements' outer s, or in no orbital, as between the atoms. Most metals' empty p shells aren't projected on, so their neighbours' counts and shares take in part of that weight.", "These states are calculated without spin–orbit coupling, which would split Rb 4p.", "The remaining notes are on the crystal's structure and ground state.", "r²SCAN can choose the wrong magnetic order, or give one to a crystal that really has none."], "caution": "The crystal's structure or ground state is in some doubt; see the notes after the results.", "structure": {"cell": {"a": 6.105, "c": 7.499}, "sites": [["Rb", "1a", 0, 0, 0], ["Rb", "2d", "1/3", "2/3", 0.28], ["Na", "2d", "1/3", "2/3", 0.8344], ["Rh", "1b", 0, 0, 0.5], ["F", "3e", 0.5, 0, 0], ["F", "6i", 0.1495, 0.8505, 0.6457]], "relaxed_in": "r²SCAN", "starting_structure": "a calculated one from the Alexandria database"}, "values": {"filled_shells": {"Rb 4p": {"electrons_per_atom": 6.0, "centre_eV": -7.98, "lower_mark_eV": -8.2, "upper_mark_eV": -7.7}, "Rh 4d": {"electrons_per_atom": 6.6, "centre_eV": -3.54, "lower_mark_eV": -6.6, "upper_mark_eV": -0.4}, "F 2p": {"electrons_per_atom": 5.7, "centre_eV": -2.62, "lower_mark_eV": -5.5, "upper_mark_eV": -0.4}}, "shares_within_0.3_eV_of_the_valence_band_top_percent": {"F 2p": 94, "Rh 4d": 5, "the rest": 1}, "shares_within_0.3_eV_of_the_conduction_band_bottom_percent": {"Rh 4d": 67, "F 2p": 31, "the rest": 2}, "shares_of_the_highest_filled_state_percent": {"F 2p": 99, "the rest": 1}, "shares_of_the_lowest_empty_state_percent": {"Rh 4d": 67, "F 2p": 31, "the rest": 2}}, "ground_state": {"method": "r²SCAN", "program": "our DFT code", "energy_above_hull_meV_per_atom": 27, "magnetic_order": "antiferromagnetic", "kind_of_order_is_decided_in_this_method": false}, "notes_on_the_results": {"notes": ["The highest energy at which Rb 4p holds most of the states is −7.72 eV, and the next band begins 0.85 eV above that.", "The remaining notes are on the crystal's structure and ground state.", "The magnetic order is undecided, since the lowest states are too close to rank with confidence.", "A distortion to a lower symmetry strains the crystal by up to 0.5% and shifts atoms by up to 0.05 Å, which is averaged out in the structure that is given.", "Without a U, the gap in r²SCAN of a compound with moments on an open d shell can be several times too narrow.", "The ground state leaves out spin–orbit coupling, which is strong on Rh, and can change or remove the moments, and with them the order and any gap."]}, "run_times": {"this_property": ["Our DFT code, r²SCAN single point with density of states (30 atoms, 80 k-points, 490-point k-mesh for the density of states, spin-polarised): 12 min on 16 vCPUs (Intel Xeon)."]}}